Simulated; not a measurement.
{"formula": "Os", "space_group": "P6_3/mmc", "property": "relaxed structure and ground state", "method": {"name": "LDA", "program": "dft", "in_general": "The crystal is relaxed with density functional theory in a plane-wave PAW code, using LDA, the local density approximation, with spin. DFT starts from a learned potential's guess (PET-MAD or PET-OMat) where that lies near the starting structure, and from the starting structure too where the guess goes far. A few collinear magnetic orders are tried wherever a moment survives, and the relaxation keeps the starting symmetry unless such an order lowers it. All this is at 0 K, for perfectly ordered crystals, without zero-point energy, spin–orbit coupling, a Hubbard U or long-range dispersion forces."}, "structure": {"cell": {"a": 2.716, "c": 4.289}, "sites": [["Os", "2c", "1/3", "2/3", 0.25]], "relaxed_in": "LDA", "starting_structure": "a measured one from the Crystallography Open Database", "before_relaxation": {"space_group": "P6_3/mmc", "cell": {"a": 2.734, "c": 4.32}, "sites": [["Os", "2c", "1/3", "2/3", 0.25]]}}, "values": {"volume_Å3_per_atom": 13.7, "density_g_per_cm3": 23.06, "formation_energy_eV_per_atom": 0.0, "band_gap_eV": 0.0, "magnetic_order": "none"}, "measured": ["Measured at an unlisted temperature: a = 2.734 Å and c = 4.320 Å (Zapiski Vserossijskogo Mineralogicheskogo Obshchestva 127, 41, 1998; COD 9017843). The relaxed volume is 2.0% smaller."], "notes_on_the_results": {"notes": ["Relaxed Os: space group P6_3/mmc, 2 atoms in the primitive cell, 13.70 Å³ per atom, 23.06 g/cm³", "Neighbours: Os has 12 Os (6 at 2.66 and 6 at 2.72 Å) [anticuboctahedron].", "Formation energy: 0.000 eV per atom, from hcp Os (space group P6_3/mmc).", "Magnetism: no moments. No lower state came from starting with parallel spins.", "Band gap (LDA): none, so it is a metal. The density of states at the Fermi level, averaged over about 0.1 eV, is 0.59 per eV per atom."]}, "run_times": {"this_calculation": ["LDA single point, 3 runs (2 atoms): from 2 s (2,560 k-points, light settings) to 7 s (2,560 k-points, spin-polarised, light settings) on 4 vCPUs (Intel Xeon), summing to 12 s.", "LDA relaxation, 2 runs (2 atoms): 18 s (4,332 k-points, 5 steps) and 24 s (9,216 k-points, 4 steps) on 4 vCPUs (Intel Xeon).", "LDA single point with band energies (2 atoms, 1,764 k-points, bands at 502 k-points): 5 s on 4 vCPUs (Intel Xeon).", "Together these used 3.9 vCPU-minutes."]}}